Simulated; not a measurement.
{"series": "the O 1s line of O that is bonded to one In, one Si and one Zn at an interface, from that of the amorphous InGaZnO₄ there, by the stack", "what_changes": "the stack, and the atom's own place and strain", "about": "These values are gathered from the members' own records, and the series may have further members that aren't given here. A pair of members is compared in the methods that have both. The methods disagree on it if two put it in opposite orders, each by more than any stated margin, and it's otherwise too close to tell if one is within that margin. Signs are counted likewise. A percentage is null where the mean size is within the margin. Agreement between methods doesn't show that they're right.", "quantities": [{"quantity": "its shift, in eV", "methods_and_checks": ["XPS binding energies by ΔSCF in VASP 6.6.1, with plane waves to 420 eV and PAW potentials, in the screened hybrid HSE06, the meta-GGA r²SCAN and the GGA PBEsol, each self-consistent. A binding energy is the total energy with one core electron taken from one atom, less the ground state's, with the atoms held. The valence electrons relax about the hole. The hole is spherical and has no spin, and the other core electrons are frozen, so there are no multiplets, spin–orbit splittings, satellites or widths. The structures were relaxed beforehand in our DFT code's HSE06. The runs have the one k-point (¼, ¼, ¼). The electron leaves the cell, and the hole's periodic images are removed by this study's own solution of Komsa and Pasquarello's model, with the layers' calculated optical permittivities. That leaves a lone hole at its nearest interface, with the thick layer on each side going on for ever, and with any layer of under 8.5 Å between them as it is. No layer has free carriers. Each binding energy is calculated as a difference from the same line in a gas, and put on an absolute scale by the measured O 1s at 539.9 eV in H₂O (as given in Huang, J. Chem. Theory Comput., 20, 7990, 2024). A shift uses no measured value. The valence edge of amorphous InGaZnO₄ is its bulk's, at the layer's middle in the clean stack, in each functional's own bands, and a crystal's includes spin–orbit coupling. Its distance from this cell's last filled level is our DFT code's, with r²SCAN's for PBEsol. A measurement from the Fermi level is higher by that level's height over the edge. Against measurements, this study's HSE06 values (r²SCAN's at metals) were off on average by 0.32 eV (28.4%) in 55 shifts of atoms at interfaces or defects (with the right sign in 50 of the 51 of 0.3 eV or more), 0.33 eV (12.1%) in 16 shifts between layers (with the right sign in 16 of the 16 of 0.3 eV or more) and 0.42 eV (42% of a typical shift of 1 eV) in 38 lines counted from another element's or from a metal's Fermi level. Our marks are 25% with nine right signs in ten for each of the first two groups, and 0.5 eV for the third. By those, the first misses. Without GeO₂'s values, whose miss led us to change Ge's PAW file, the first group was 0.29 eV (26.6%) off, and the first misses. 49 more measured values have no calculated one. A measured peak's assignment to a bonding is itself often inferred, and some were measured on another shell, as Ga's and Ge's 3d. Of the shifts in the first two groups, O's 12 were 0.50 eV (32.1%) off. As a test of the frozen core, HSE06's shifts between gas molecules were set against all-electron ΔSCF in PySCF: O 1s was, on average over 15 shifts, 0.02 eV (1%) off. Each value is one atom's, in one small model, and atoms of one bonding differ by a few tenths of an eV in a glass. The core is frozen but for the hole."], "members": [{"member": "O90 in a stack of amorphous SiO₂ on amorphous InGaZnO₄, 0.6 Å into the amorphous InGaZnO₄ from interface 2", "HSE06": 0.33, "r²SCAN": 0.31, "PBEsol": 0.25}, {"member": "O92 in a stack of amorphous SiO₂ on amorphous InGaZnO₄ (model 2), 0.1 Å into the amorphous SiO₂ from interface 2", "HSE06": 0.34, "r²SCAN": 0.34, "PBEsol": 0.29}, {"member": "O94 in a stack of amorphous SiO₂ on amorphous InGaZnO₄ (model 2), 0.9 Å into the amorphous InGaZnO₄ from interface 2", "HSE06": 1.2, "r²SCAN": 1.17, "PBEsol": 1.06}], "agreement": {"margin": 0.1, "all methods": {"on_each_member's_sign": {"agree": 3, "disagree": 0}, "on_each_pair's_order": {"agree": 2, "disagree": 0, "too_close_to_tell": 1}}, "r²SCAN against HSE06": {"on_each_member's_sign": {"agree": 3, "disagree": 0}, "on_each_pair's_order": {"agree": 2, "disagree": 0, "too_close_to_tell": 1}, "mean_difference": -0.0167, "mean_absolute_difference_as_percent_of_the_mean_size": 2.7, "mean_absolute_difference_in_changes_between_members_as_percent_of_their_mean_size": 3.4}, "PBEsol against HSE06": {"on_each_member's_sign": {"agree": 3, "disagree": 0}, "on_each_pair's_order": {"agree": 2, "disagree": 0, "too_close_to_tell": 1}, "mean_difference": -0.09, "mean_absolute_difference_as_percent_of_the_mean_size": 14.4, "mean_absolute_difference_in_changes_between_members_as_percent_of_their_mean_size": 10.3}}}]}